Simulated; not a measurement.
{"formula": "BaCuGa", "space_group": "P2_13", "property": "electric field gradients and quadrupole couplings", "method": {"name": "r²SCAN", "program": "dft", "known_error": "In our tests on 74 crystals, 83 quadrupole couplings of various elements lay typically 10% from the measured ones, and within 25% four times in five, though small ones can be far off."}, "notes": ["The gradients are for atoms at rest. Vzz is the tensor's principal value of largest size. A coupling is the size of eQVzz/h, for the isotope's tabulated quadrupole moment Q (Stone, IAEA, INDC(NDS)-0833, 2021)."], "caution": "Some of these results are doubtful; see the notes after them.", "structure": {"cell": {"a": 6.752}, "sites": [["Ba", "4a", 0.1063, 0.1063, 0.1063], ["Cu", "4a", 0.8413, 0.8413, 0.8413], ["Ga", "4a", 0.4045, 0.4045, 0.4045]], "relaxed_in": "r²SCAN", "starting_structure": "a calculated one from the Alexandria database"}, "values": {"sites": {"Ba": {"Vzz_1e21_V_per_m2": -4.88, "asymmetry": 0.0, "isotope": "137Ba", "quadrupole_coupling_size_MHz": 27.8, "highest_NQR_line_MHz": 13.9}, "Cu": {"Vzz_1e21_V_per_m2": 6.34, "asymmetry": 0.0, "Vzz_axis": "along ⟨111⟩", "isotope": "63Cu", "quadrupole_coupling_size_MHz": 33.8, "highest_NQR_line_MHz": 16.9}, "Ga": {"Vzz_1e21_V_per_m2": 8.96, "asymmetry": 0.0, "isotope": "69Ga", "quadrupole_coupling_size_MHz": 37.0, "highest_NQR_line_MHz": 18.5}}}, "ground_state": {"method": "r²SCAN", "program": "dft", "energy_above_hull_meV_per_atom": 0, "magnetic_order": "none"}, "notes_on_the_results": {"notes": ["Among the atoms of Cu, Vzz lies along 4 different directions.", "By Löwdin's projections, Cu's d orbitals hold 9.71 electrons, and dxy + dx²−y² − (dxz + dyz)/2 − dz² is −0.08, with z along the axis of Vzz. These counts move charge from anions to cations, so they compare only between sites with like neighbours, and to about 0.03 electron. A positive imbalance makes Vzz more positive, but uneven p orbitals, which aren't counted, often outweigh it.", "At Ba and Ga, a coarser mesh of k-points may change the gradient by up to a quarter, or by 0.04 × 10²¹ V/m² where it is small."]}, "run_times": {"this_property": ["r²SCAN single point with electric field gradients (12 atoms, 686 k-points): 18 s on 16 vCPUs (AMD EPYC).", "r²SCAN single point with electric field gradients (12 atoms, 432 k-points): 46 s on 4 vCPUs (AMD EPYC).", "r²SCAN single point (12 atoms, 432 k-points): 52 s on 4 vCPUs (AMD EPYC).", "Together these used 11 vCPU-minutes."]}}